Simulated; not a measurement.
{"formula": "LaFeIrO6", "space_group": "P312", "property": "infrared spectrum", "method": {"name": "r²SCAN+U (U = 2.5 eV on Fe), from the harmonic vibrations at Γ and the Born charges, with those charges from Berry phases, and with the electronic permittivity in HSE06", "program": "dft", "known_error": "In our tests of r²SCAN on 200 measured infrared and Raman lines of 41 crystals, half of the frequencies were within 1.6% and nine in ten within 7%, soft ones worst, but no intensity was compared with a measurement; none of those tests was on a magnet."}, "notes": ["In our tests HSE06's electronic permittivity was 5% below the measured one in MnO, and 7 to 25% below PBEsol+U's in four oxides.", "By symmetry, the optical modes are 3A1, seen in Raman spectra alone; 5A2, seen in infrared spectra alone; and 8E, seen in both Raman and infrared spectra.", "Only a few kinds of bond are examined in naming a mode's motion, so it may also stretch others.", "The lines are at their harmonic, transverse frequencies. Stability away from Γ wasn't calculated. Intensities are areas, averaged over directions and for a mole of the formula as it's written. A relative one has the largest as 100, and is null where symmetry forbids the line. Brackets give the direction of the field that is absorbed. Only the main shares of the kinetic energy are given.", "The values leave out spin–orbit coupling.", "The remaining notes are on the crystal's structure and ground state.", "The magnetic orders were compared without spin–orbit coupling, which is strong on Ir, and can change which is lowest.", "r²SCAN+U can choose the wrong magnetic order, or give one to a crystal that really has none."], "caution": "The crystal's structure or ground state is in some doubt; see the notes after the results.", "values": {"infrared_active_lines": 13, "strongest_line_cm-1": 439, "its_intensity_km_per_mol": 4671, "total_intensity_km_per_mol": 13457, "highest_polar_longitudinal_frequency_cm-1": 724, "lines": [{"frequency_cm-1": 99, "symmetry": "A2 (∥ c)", "relative_intensity": 5, "raman_active": false, "kinetic_energy": "La 51%, O 34%, Ir 15%"}, {"frequency_cm-1": 111, "symmetry": "E (⊥ c)", "relative_intensity": 14, "raman_active": true, "kinetic_energy": "La 69%"}, {"frequency_cm-1": 138, "symmetry": "A2 (∥ c)", "relative_intensity": 3, "raman_active": false, "kinetic_energy": "Fe 71%, Ir 17%"}, {"frequency_cm-1": 212, "symmetry": "E (⊥ c)", "relative_intensity": 0, "raman_active": true, "kinetic_energy": "O 82%, Fe 16%"}, {"frequency_cm-1": 240, "symmetry": "A2 (∥ c)", "relative_intensity": 5, "raman_active": false, "kinetic_energy": "O 71%"}, {"frequency_cm-1": 255, "symmetry": "E (⊥ c)", "relative_intensity": 58, "raman_active": true, "kinetic_energy": "O 75%, Fe 21%"}, {"frequency_cm-1": 286, "symmetry": "E (⊥ c)", "relative_intensity": 0, "raman_active": true, "kinetic_energy": "Fe 43%, O 30%, Ir 26%"}, {"frequency_cm-1": 320, "symmetry": "A1", "relative_intensity": null, "raman_active": true, "kinetic_energy": "O 100%"}, {"frequency_cm-1": 385, "symmetry": "E (⊥ c)", "relative_intensity": 17, "raman_active": true, "kinetic_energy": "O 94%", "motion": "stretches Fe–O"}, {"frequency_cm-1": 419, "symmetry": "A2 (∥ c)", "relative_intensity": 15, "raman_active": false, "kinetic_energy": "O 80%", "motion": "stretches Fe–O"}, {"frequency_cm-1": 439, "symmetry": "E (⊥ c)", "relative_intensity": 100, "raman_active": true, "kinetic_energy": "O 91%", "motion": "stretches Fe–O"}, {"frequency_cm-1": 519, "symmetry": "E (⊥ c)", "relative_intensity": 13, "raman_active": true, "kinetic_energy": "O 100%", "motion": "stretches Ir–O"}, {"frequency_cm-1": 554, "symmetry": "A1", "relative_intensity": null, "raman_active": true, "kinetic_energy": "O 100%", "motion": "stretches Fe–O"}, {"frequency_cm-1": 564, "symmetry": "A2 (∥ c)", "relative_intensity": 32, "raman_active": false, "kinetic_energy": "O 88%", "motion": "stretches Ir–O"}, {"frequency_cm-1": 590, "symmetry": "E (⊥ c)", "relative_intensity": 26, "raman_active": true, "kinetic_energy": "O 94%", "motion": "stretches Ir–O"}, {"frequency_cm-1": 723, "symmetry": "A1", "relative_intensity": null, "raman_active": true, "kinetic_energy": "O 100%", "motion": "stretches Ir–O"}]}, "structure": {"cell": {"a": 5.201, "c": 5.139}, "sites": [["La", "1a", 0, 0, 0], ["Fe", "1d", "1/3", "2/3", 0.5], ["Ir", "1f", "2/3", "1/3", 0.5], ["O", "6l", -0.0116, 0.3651, 0.7093]], "relaxed_in": "r²SCAN+U (U = 2.5 eV on Fe)", "starting_structure": "a guess, made by putting other elements into another crystal's structure, and relaxing or resizing it with learned potentials"}, "ground_state": {"method": "r²SCAN+U", "program": "dft", "energy_above_hull_meV_per_atom": 10, "magnetic_order": "antiferromagnetic"}, "notes_on_the_results": {"notes": ["The Born charges, as means over directions and each element's atoms, are 5.11 for La, 4.02 for Fe, 7.62 for Ir and −2.79 for O. A line's dipole needn't follow from the mean Born charges, since their principal values run from 1.37 to 5.35 for Fe, from 5.26 to 8.80 for Ir and from −4.71 to −1.15 for O.", "The remaining notes are on the crystal's structure and ground state.", "The crystal has moments on Ir, which has no U, and in our tests on such compounds the gap in r²SCAN+U was typically a third of HSE06's."]}, "run_times": {"this_property": ["r²SCAN+U finite-difference Γ-point phonons with their ground state (18 atoms, 196 k-points, spin-polarised): 5.0 min on 16 vCPUs (AMD EPYC).", "r²SCAN+U single point with Berry-phase polarisation, 10 runs (18 atoms, 196 k-points, spin-polarised): 11 to 46 s each on 16 vCPUs (AMD EPYC), summing to 6.4 min.", "HSE06 single point (18 atoms, 48 k-points, spin-polarised): 45 s on 16 vCPUs (AMD EPYC).", "HSE06 DFPT permittivity and Born charges with their ground state (18 atoms, 48 k-points, further k-points of its own for the field's response, spin-polarised): 4.8 min on 32 vCPUs (AMD EPYC).", "Together these used 5.8 vCPU-hours."]}}